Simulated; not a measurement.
{"formula": "MgZnSe2", "space_group": "I-42d", "property": "vacancy", "of": {"defect": "Zn vacancy", "charge": 0}, "method": {"name": "r²SCAN+rVV10 supercell, relaxed in a fixed cell", "program": "dft", "known_error": "In 25 pure metals the vacancy's energy was 0.3 eV from the measured one on average and up to 1.1 eV off, and five vacancies other than O's in compounds with a gap were 0.2 to 1.1 eV too low; no alloy or metallic compound was checked, and of magnetic compounds only two oxides, whose O vacancies were 0.3 and 0.9 eV too high."}, "notes": ["It is in a supercell of 64 atoms that repeats every 11.6 Å.", "In the compound the chemical potential of Zn is at most its element's, and wherever it is lower, the vacancy costs less by as much.", "Only the neutral defect was calculated, though in a crystal with a gap a charged one may cost less.", "The remaining notes are on the crystal's structure and ground state.", "The gap in r²SCAN+rVV10 is typically 20 to 30% too narrow, by our tests."], "structure": {"cell": {"a": 5.8, "c": 11.514}, "sites": [["Mg", "4a", 0, 0, 0], ["Zn", "4b", 0, 0, 0.5], ["Se", "8d", 0.2657, 0.25, 0.125]], "relaxed_in": "r²SCAN+rVV10", "starting_structure": "a calculated one from the Alexandria database"}, "values": {"formation_energy_with_its_atom_put_in_its_element_eV": 4.27, "the_same_with_no_atom_moved_eV": 4.33, "element_as": "hcp Zn (space group P6_3/mmc)", "change_of_net_moment_muB": 2.0}, "ground_state": {"method": "r²SCAN+rVV10", "program": "dft", "energy_above_hull_meV_per_atom": 25, "magnetic_order": "none"}, "notes_on_the_results": {"notes": ["Relaxing moves the nearest atoms: 4 Se by 0.08 Å inwards.", "The crystal's gap in r²SCAN+rVV10 is 2.58 eV, and the vacancy leaves 2.0 empty states about 0.2 eV above the valence band.", "A learned potential (PET-OMat) gave DFT its first guess, and found no other low minimum by pushing the atoms around this vacancy. Two further starting structures for DFT had a new bond between two of the vacancy's anions. Those gave no clearly lower form. Also relaxed: the same site from a starting structure with bonded anions, 0.01 eV higher (its largest move is Se's 1.14 Å and its shortest new contact is Se–Se at 2.44 Å); the same site from a starting structure with bonded anions, 0.24 eV higher (its largest move is Se's 0.78 Å, its shortest new contact is Se–Se at 2.43 Å and its highest filled level lies about 0.3 eV above the valence band). A hybrid might put the form with bonded anions lowest, since a functional without exact exchange favours holes that are spread out. HSE with 34.5% exact exchange and spin–orbit coupling puts the Te–Te pair of CdTe's Cd vacancy 0.52 eV under the tetrahedral form (Kavanagh et al., arXiv:2103.00984)."]}, "run_times": {"this_property": ["The learned potential PET-OMat, relaxations of a supercell with a vacancy (63 atoms, 1 defect position): 35 s on 16 vCPUs (AMD EPYC).", "r²SCAN+rVV10 relaxation in a fixed cell, 5 runs (9 k-points): from 31 s (63 atoms, 4 steps) to 1.8 min (63 atoms, 8 steps) on 16 vCPUs (AMD EPYC), summing to 5.2 min.", "r²SCAN+rVV10 single point, 11 runs (63 atoms): from 40 s to 82 s (both of those: 9 k-points, spin-polarised) on 16 vCPUs (AMD EPYC), summing to 12 min.", "r²SCAN+rVV10 single point, 2 runs (8 atoms): 7 s (72 k-points) and 9 s (128 k-points) on 4 vCPUs.", "Together these used 4.7 vCPU-hours.", "Its runs, timed or not, include those on the perfect crystal, but not any shared ones behind its element's energy."]}}